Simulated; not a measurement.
{"formula": "PbHg4F10", "space_group": "I4/m", "property": "electric field gradients and quadrupole couplings", "method": {"name": "r²SCAN", "program": "dft", "known_error": "These runs use's own PAW data, which differ from the ground state's."}, "notes": ["The gradients are for atoms at rest. Vzz is the tensor's principal value of largest size. A coupling is the size of eQVzz/h, for the isotope's tabulated quadrupole moment Q (Stone, IAEA, INDC(NDS)-0833, 2021). A site's number counts its element's sites in the structure's order.", "Spin–orbit coupling is left out, which can move the gradients at and beside Pb and Hg. In our tests it moved some heavy elements' by next to nothing, and Bi's in Bi₂Se₃ by over half.", "We haven't compared a gradient at Pb and Hg with measurement, so the known error doesn't cover it.", "The remaining notes are on the crystal's structure and ground state.", "Without spin–orbit coupling, the gap in r²SCAN of a halide of Tl or Pb is typically about 10% too narrow."], "structure": {"cell": {"a": 8.876, "c": 5.615}, "sites": [["Pb", "2a", 0, 0, 0], ["Hg", "8h", 0.1974, 0.401, 0], ["F", "4d", 0, 0.5, 0.25], ["F", "16i", 0.1017, 0.2058, 0.2561]], "relaxed_in": "r²SCAN", "starting_structure": "a guess, made by putting other elements into another crystal's structure, and relaxing or resizing it with learned potentials"}, "values": {"sites": {"Pb": {"Vzz_1e21_V_per_m2": 0.054, "asymmetry": 0.0}, "Hg": {"Vzz_1e21_V_per_m2": 1.07, "asymmetry": 0.67, "Vzz_axis": "at right angles to c", "isotope": "201Hg", "quadrupole_coupling_size_MHz": 10.0, "highest_NQR_line_MHz": 5.38}, "F1": {"Vzz_1e21_V_per_m2": 0.46, "asymmetry": 0.0}, "F2": {"Vzz_1e21_V_per_m2": -2.41, "asymmetry": 0.1}}}, "ground_state": {"method": "r²SCAN", "program": "dft", "energy_above_hull_meV_per_atom": 0, "magnetic_order": "none"}, "run_times": {"this_property": ["r²SCAN single point with electric field gradients (15 atoms, 180 k-points): 15 s on 4 vCPUs (Intel Xeon)."]}}